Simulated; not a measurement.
{"title": "On amorphous AlF₃, one Al atom takes 2 PMe₃", "sort": "ligand addition", "process": "A model of a step in thermal atomic layer etching. Materials and reagents are varied systematically, so this pair needn't be a known or workable etch.", "surface": "amorphous AlF₃. The reacting atom is one of the top Al atoms, chosen for its low coordination. It starts with 5 F as neighbours, of which 1 F is terminal.", "notation": "Each energy is that of its equation's right side less the left, so it's negative where energy is released. What isn't in square brackets is a gas. PMe₃ is trimethylphosphine.", "series": [{"series": "On fluorides and fluorinated surfaces, a metal atom takes 2 PMe₃", "what_changes": "the surface", "here": "amorphous AlF₃"}, {"series": "On surfaces of AlF₃, a metal atom takes 2 PMe₃", "what_changes": "the face or the site", "here": "amorphous AlF₃"}, {"series": "On amorphous AlF₃, one Al atom takes 2 of a neutral base", "what_changes": "the ligand", "here": "PMe₃"}, {"series": "On amorphous AlF₃, one Al atom takes one PMe₃ after another", "what_changes": "their number", "here": 2}], "method": {"slab": "The slab is the lowest of 16 melts that were quenched within about 25 ps by the learned potential PET-MAD with D3(BJ). Both its sides were relaxed in r²SCAN+rVV10 before its lowest atoms were held. For this record DFT relaxed all but the 46 held atoms of the slab's 104 (Al₂₆F₇₈), in a periodic cell of 11.80 by 11.80 Å at 90° (1.39 nm²) that is 30 Å high.", "dft": "Plane-wave PAW DFT in our DFT code, with a cutoff of 570 eV (around which the plane waves fade out), the Γ point alone, Gaussian smearing of 0.02 eV and a dipole correction. Each gas is one molecule in a box, at the same cutoff. Structures were converged on r²SCAN+rVV10's own forces, to 0.03 eV/Å unless a doubt says otherwise, by our optimiser, in which a learned potential only chooses the next point. Each energy is then a single point with a search for lower electronic states, magnetic ones included. The values in HSE06-D3(BJ), rev-vdW-DF2, RPBE and ωB97M-V are such single points on r²SCAN+rVV10's structures, and not those methods' own minima or saddles. RPBE has no dispersion term, so can put a state that dispersion binds, as it does a large adsorbed molecule, far too high.", "search": "Each changed surface was searched with the potential PET-MAD-S 1.6, learned from r²SCAN without spin, with D3(BJ) added, in 144 to 576 relaxations from random starts, short hot dynamics, ligands placed anew and hops of anions. Only forms in which every ligand is whole and bonded to the reacting atom, and no other metal atom has moved by over 1.6 Å, were counted. Those counts include a deeper search, from new starts and with more moves of anions, for the surface with 2 PMe₃ on its Al atom and the surface without its Al atom and 3 F. The vacancy was also searched without the limit on moves, which gained 0.1 eV at most. More starts were then made from these states' forms and their relatives' (with other ligands, or more or fewer, on this slab or a like one), and most were first relaxed and ranked with a second learned potential. Such a start led DFT to the given form of [the surface with 1 PMe₃ on its Al atom]. This record's counts and times leave out that ranking, and the starts that weren't kept. Molecules' shapes and spins were searched with the learned potential OrbMol-v2. DFT relaxed the lowest one or few of each, and its own lowest is given. A lower form may exist."}, "known_errors": ["This sort of step hasn't been checked against measurements on surfaces.", "A search with twice the effort and another seed led DFT to a form of one of the changed surfaces over 0.1 eV lower in 11 of 46 repeated cases (by up to 1.33 eV). Those repeats were made without any deeper search. On halides, slabs with 1.5 to 2.1 times the atoms changed 12 cases' energies by 0.076 eV on average (2.1% of their mean size), and by at most 0.22. VASP, on the same structures and where it found the same total moments, changed 26 cases' energies by 0.035 eV on average (1.3% of their mean size), and by at most 0.18. A finer k-mesh changed 24 cases' energies by 0.007 eV on average (0.2% of their mean size), and by at most 0.08.", "With two or more ligands on the atom, one search alone can miss a far lower form. ", "Molecules and crystals passed our check of the changes between like cases, against measured or tabulated enthalpies, which include the vibrations that these energies lack. r²SCAN+rVV10's mean errors, with their shares of the enthalpies' mean size, were 0.17 eV (5%) for 19 sublimations of halides, 0.10 eV (9%) for 13 gaseous dimers and adducts, 0.31 eV (33%) for 9 gas reactions that each exchange two to four F for Cl (half of it from InF₃ alone) and 0.33 eV (35%) for 4 reactions that form gaseous acetylacetonates. In the first two groups its values mostly lie above the enthalpies. On r²SCAN+rVV10's structures the four shares were 4, 8, 50 and 52% in HSE06-D3(BJ); 11, 10, 39 and 46% in rev-vdW-DF2; 43, 42, 41 and 53% in RPBE; 4, 5, 35 and 24% in ωB97M-V.", "Energies are electronic ones, extrapolated to no smearing, with no zero-point, thermal or entropy terms and no spin–orbit coupling. They hold for this slab and coverage, and the slab's size wasn't varied for this case.", "These are differences between minima. No barrier was calculated, nor any decomposition of the ligands, and each gas is the one written molecule, though some would condense or form larger ones."], "doubts": ["An amorphous surface has many unlike sites, and this is one site of one small model."], "values": [{"quantity": "energy to take up the last ligand", "definition": "[the surface with 1 PMe₃ on its Al atom] + PMe₃ → [the surface with 2 PMe₃ on its Al atom]", "eV": {"r²SCAN+rVV10": -0.88, "HSE06-D3(BJ)": -0.93, "rev-vdW-DF2": -0.79, "RPBE": 0.1, "ωB97M-V": -0.86}, "agreement": "The 4 methods with dispersion agree on the sign, and span 0.14 eV, or 16% of r²SCAN+rVV10's value. RPBE, without dispersion, has the opposite sign to r²SCAN+rVV10."}, {"quantity": "energy for the atom to leave with its ligands", "definition": "[the surface with 2 PMe₃ on its Al atom] → [the surface without its Al atom and 3 F] + AlF₃(PMe₃)₂", "eV": {"r²SCAN+rVV10": 4.36, "HSE06-D3(BJ)": 4.02, "rev-vdW-DF2": 3.65, "RPBE": 1.35, "ωB97M-V": 4.24}, "agreement": "The 4 methods with dispersion agree on the sign, and span 0.71 eV, or 16% of r²SCAN+rVV10's value. RPBE, without dispersion, has the same sign as r²SCAN+rVV10."}, {"quantity": "energy for the atom to leave as its plain halide", "definition": "[the starting surface] → [the surface without its Al atom and 3 F] + AlF₃", "eV": {"r²SCAN+rVV10": 4.39, "HSE06-D3(BJ)": 3.93, "rev-vdW-DF2": 3.69, "RPBE": 2.43, "ωB97M-V": 4.2}, "agreement": "The 4 methods with dispersion agree on the sign, and span 0.70 eV, or 16% of r²SCAN+rVV10's value. RPBE, without dispersion, has the same sign as r²SCAN+rVV10."}, {"quantity": "energy of the whole removal from this site", "definition": "[the starting surface] + 2 PMe₃ → [the surface without its Al atom and 3 F] + AlF₃(PMe₃)₂", "eV": {"r²SCAN+rVV10": 2.06, "HSE06-D3(BJ)": 1.63, "rev-vdW-DF2": 1.62, "RPBE": 0.82, "ωB97M-V": 2.08}, "agreement": "The 4 methods with dispersion agree on the sign, and span 0.46 eV, or 22% of r²SCAN+rVV10's value. RPBE, without dispersion, has the same sign as r²SCAN+rVV10."}], "notes": ["In the search for the surface with 1 PMe₃ on its Al atom, the learned potential met a form 0.71 eV below the given one, in which a ligand was no longer bonded to the reacting atom, and which DFT didn't calculate. That form was passed over, so the state may be metastable.", "With 1 PMe₃, 1 of the surface's own F has gone to a new site, and that state's energy includes this, on which the methods can differ much.", "In the search for the surface with 2 PMe₃ on its Al atom, the learned potential met a form 0.66 eV below its own lowest, in which a ligand was no longer bonded to the reacting atom, and which DFT didn't calculate. That form was passed over, so the state may be metastable.", "With 2 PMe₃, 1 of the surface's own F has gone to a new site, and that state's energy includes this, on which the methods can differ much."], "states": {"about": "All of these are r²SCAN+rVV10's, unless a key names another method. An atom's number is its place in the cell, and a bonded neighbour is any atom within about 1.3 times the sum of the covalent radii. A slab's gap and edges are those of the whole thin slab at its k-points, surface states and underside included, so they aren't the material's own. Where a molecule has no bound empty level, its LUMO is a state of its box. The dipole is the whole cell's, and is positive where its positive end is on top. Numbers differ from state to state. Positions are those of the reacting atom, its ligands and their bonded neighbours, or of the atoms around a vacancy, with the vacuum along +z.", "each": [{"state": "the starting surface", "formula": "Al₂₆F₇₈", "bonded_neighbours_Å": {"Al17": "F99 1.64, F79 1.80, F37 1.80, F102 1.83, F95 1.86"}, "bonds_that_tie_it_to_the_surface_Å": {"Al17": [1.8, 1.8, 1.83, 1.86]}, "bader_charges_e": {"Al17": 2.64}, "gap_eV": {"r²SCAN+rVV10": 6.56, "HSE06-D3(BJ)": 7.94}, "band_edges_from_the_vacuum_eV": {"r²SCAN+rVV10": {"highest_filled": -9.36, "lowest_empty": -2.8}, "HSE06-D3(BJ)": {"highest_filled": -10.57, "lowest_empty": -2.63}}, "dipole_e_Å": 0.62, "positions_Å": "Al17 8.90 16.93 15.01; F37 7.12 16.92 14.73; F79 10.69 17.07 14.83; F95 8.91 18.77 14.82; F99 8.87 16.38 16.55; F102 8.98 15.66 13.69"}, {"state": "the surface with 1 PMe₃ on its Al atom", "formula": "Al₂₆PC₃H₉F₇₈", "other_starts_relaxed_by_dft_lie_higher_by_eV": [0.27, 0.27], "bonded_neighbours_Å": {"Al17": "F79 1.77, F37 1.78, F102 1.80, F95 1.83, P105 2.39"}, "bonds_that_tie_it_to_the_surface_Å": {"Al17": [1.77, 1.78, 1.8, 1.83]}, "ligands'_bonds_to_metal_atoms_Å": ["PMe₃: P105–Al17 2.39"], "rise_from_its_starting_place_Å": -0.17, "bader_charges_e": {"Al17": 2.58, "P105": 1.54, "sum over the ligands": 0.16}, "gap_eV": {"r²SCAN+rVV10": 6.53, "HSE06-D3(BJ)": 7.77}, "dipole_e_Å": 2.02}, {"state": "the surface with 2 PMe₃ on its Al atom", "formula": "Al₂₆P₂C₆H₁₈F₇₈", "other_starts_relaxed_by_dft_lie_higher_by_eV": [0.0, 0.0, 0.6, 0.86, 0.88, 0.91], "bonded_neighbours_Å": {"Al17": "F102 1.78, F79 1.79, F92 1.91, F95 2.00, P105 2.48, P118 2.57"}, "bonds_that_tie_it_to_the_surface_Å": {"Al17": [1.78, 1.79, 1.91, 2.0]}, "ligands'_bonds_to_metal_atoms_Å": ["PMe₃: P105–Al17 2.48", "PMe₃: P118–Al17 2.57"], "rise_from_its_starting_place_Å": 0.13, "bader_charges_e": {"Al17": 2.55, "P105": 1.55, "P118": 1.57, "sum over the ligands": 0.24}, "gap_eV": {"r²SCAN+rVV10": 5.83, "HSE06-D3(BJ)": 6.29}, "band_edges_from_the_vacuum_eV": {"r²SCAN+rVV10": {"highest_filled": -6.37, "lowest_empty": -0.53}, "HSE06-D3(BJ)": {"highest_filled": -6.9, "lowest_empty": -0.61}}, "dipole_e_Å": 2.48, "positions_Å": "Al17 8.91 16.89 15.15; F79 7.15 17.05 14.86; F92 8.94 15.73 13.63; F95 8.93 18.86 14.78; F102 10.66 17.02 14.87; P105 8.27 14.86 16.42; C106 7.70 13.47 15.41; C107 6.79 15.30 17.38; C108 9.42 14.09 17.60; H109 7.05 13.83 14.61; H110 7.14 12.76 16.03; H111 8.55 12.96 14.96; H112 5.97 15.54 16.70; H113 6.49 14.47 18.01; H114 6.97 16.17 18.00; H115 10.31 13.74 17.07; H116 9.72 14.80 18.36; H117 8.93 13.24 18.08; P118 9.32 18.18 17.33; C119 7.99 19.39 17.62; C120 9.59 17.44 18.97; C121 10.83 19.17 17.12; H122 8.22 20.00 18.50; H123 7.04 18.88 17.78; H124 7.89 20.02 16.74; H125 9.73 18.23 19.70; H126 10.48 16.82 18.95; H127 8.74 16.83 19.28; H128 11.70 18.50 17.03; H129 10.79 19.76 16.21; H130 10.98 19.83 17.97"}, {"state": "PMe₃", "formula": "PC₃H₉", "bader_charges_e": {"P1": 1.6}}, {"state": "the surface without its Al atom and 3 F", "formula": "Al₂₅F₇₅", "other_starts_relaxed_by_dft_lie_higher_by_eV": [0.28, 0.29, 0.43, 0.45, 0.72], "bonded_neighbours_Å": {"F36": "Al21 1.72, Al14 1.96", "F92": "Al14 1.66", "Al10": "F100 1.73, F44 1.73, F66 1.75, F70 1.76, F59 1.83", "Al14": "F92 1.66, F35 1.85, F45 1.86, F66 1.86, F89 1.87, F36 1.96", "Al21": "F26 1.71, F36 1.72, F37 1.75, F42 1.80, F75 1.82", "Al23": "F76 1.71, F97 1.73, F59 1.74, F96 1.76, F34 1.80", "F96": "Al23 1.76, Al16 1.88", "Al16": "F30 1.63, F87 1.76, F88 1.80, F81 1.87, F96 1.88"}, "gap_eV": {"r²SCAN+rVV10": 6.15, "HSE06-D3(BJ)": 7.52}, "dipole_e_Å": 0.1, "positions_Å": "Al10 11.56 5.80 13.32; Al14 8.76 7.96 13.40; Al16 12.35 1.02 14.53; Al21 5.82 6.28 13.56; Al23 10.15 2.70 12.50; F36 7.53 6.43 13.46; F92 8.89 7.92 15.05; F96 10.89 2.07 13.97"}, {"state": "AlF₃(PMe₃)₂", "formula": "AlP₂C₆H₁₈F₃", "bonded_neighbours_Å": {"Al1": "F4 1.70, F2 1.70, F3 1.70, P18 2.50, P5 2.50"}, "bader_charges_e": {"Al1": 2.56, "F2": -0.9, "F3": -0.9, "F4": -0.9, "P5": 1.63, "P18": 1.63}, "homo_lumo_gap_eV": {"r²SCAN+rVV10": 5.67, "HSE06-D3(BJ)": 6.0}, "positions_Å": "Al1 9.02 11.01 8.83; F2 8.91 10.65 7.18; F3 7.63 11.41 9.71; F4 10.53 10.97 9.60; P5 9.35 13.42 8.27; C6 9.51 14.52 9.71; C7 10.83 13.79 7.28; C8 7.99 14.16 7.31; H9 10.37 14.20 10.31; H10 8.62 14.43 10.33; H11 9.64 15.57 9.42; H12 10.92 14.85 7.06; H13 11.71 13.45 7.82; H14 10.78 13.23 6.34; H15 7.88 13.60 6.38; H16 8.17 15.21 7.09; H17 7.07 14.06 7.88; P18 8.68 8.60 9.38; C19 8.72 8.22 11.16; C20 7.09 7.91 8.82; C21 9.92 7.48 8.67; H22 7.94 8.79 11.66; H23 8.57 7.16 11.36; H24 9.68 8.53 11.57; H25 7.02 8.02 7.74; H26 6.28 8.49 9.27; H27 6.99 6.86 9.09; H28 9.73 6.43 8.94; H29 9.91 7.58 7.59; H30 10.91 7.77 9.03"}, {"state": "AlF₃", "formula": "AlF₃", "bonded_neighbours_Å": {"Al1": "F4 1.63, F3 1.63, F2 1.63"}, "bader_charges_e": {"Al1": 2.6, "F4": -0.87}}]}, "run_times": ["r²SCAN+rVV10 relaxation in our DFT code, with the learned potential PET-MAD choosing the steps, 22 runs (100 to 130 atoms): 39 to 206 s each on 16 vCPUs (AMD EPYC, AMD EPYC 9755, Intel Xeon).", "r²SCAN+rVV10 single point in our DFT code, with a search for lower electronic states, 22 runs (100 to 130 atoms): 46 to 241 s each on 16 vCPUs (AMD EPYC, AMD EPYC 9755, Intel Xeon).", "search for low forms with the learned potential PET-MAD and D3(BJ), 5 runs (100 to 130 atoms): 1,749 to 4,081 s each on 16 vCPUs (AMD EPYC).", "search for low forms with the learned potential PET-MAD and D3(BJ), 4 runs (100 to 104 atoms): 1,318 to 2,254 s each on 32 vCPUs (AMD EPYC).", "rev-vdW-DF2 single point in our DFT code, with a search for lower electronic states, 5 runs (100 to 130 atoms): 31 to 89 s each on 16 vCPUs (AMD EPYC, AMD EPYC 9755, Intel Xeon).", "RPBE single point in our DFT code, with a search for lower electronic states, 5 runs (100 to 130 atoms): 21 to 107 s each on 16 vCPUs (AMD EPYC, AMD EPYC 9755, Intel Xeon).", "HSE06-D3(BJ) single point in our DFT code, with a search for lower electronic states, 2 runs (100 to 104 atoms): 11 s each on one H200.", "ωB97M-V single point in our DFT code, with a search for lower electronic states, 2 runs (100 to 104 atoms): 31 to 33 s each on one H200.", "HSE06-D3(BJ) single point in our DFT code, with a search for lower electronic states, 3 runs (100 to 130 atoms): 15 to 17 s each on one H100.", "ωB97M-V single point in our DFT code, with a search for lower electronic states, 3 runs (100 to 130 atoms): 29 to 36 s each on one H100.", "search for a molecule's low forms with the learned potential OrbMol-v2, 3 runs (4 to 30 atoms): 17 to 91 s each on 8 vCPUs (AMD EPYC).", "r²SCAN+rVV10 relaxation of a molecule in our DFT code, with the learned potential OrbMol-v2 choosing the steps, 3 runs (4 to 30 atoms): 13 to 74 s each on 16 vCPUs (AMD EPYC).", "r²SCAN+rVV10 single point of a molecule in our DFT code, with a search for lower electronic states, 2 runs (4 to 13 atoms): 29 to 38 s each on 8 vCPUs (AMD EPYC).", "rev-vdW-DF2 single point of a molecule in our DFT code, with a search for lower electronic states, 2 runs (4 to 13 atoms): 18 to 22 s each on 8 vCPUs (AMD EPYC).", "RPBE single point of a molecule in our DFT code, with a search for lower electronic states, 2 runs (4 to 13 atoms): 10 to 13 s each on 8 vCPUs (AMD EPYC).", "HSE06-D3(BJ) single point of a molecule in our DFT code, with a search for lower electronic states, 2 runs (4 to 13 atoms): 20 to 32 s each on 8 vCPUs (AMD EPYC).", "ωB97M-V single point of a molecule in our DFT code, with a search for lower electronic states, 2 runs (4 to 13 atoms): 63 to 83 s each on 8 vCPUs (AMD EPYC).", "r²SCAN+rVV10 single point of a molecule in our DFT code, with a search for lower electronic states (30 atoms): 71 s on 16 vCPUs (AMD EPYC).", "rev-vdW-DF2 single point of a molecule in our DFT code, with a search for lower electronic states (30 atoms): 56 s on 16 vCPUs (AMD EPYC).", "RPBE single point of a molecule in our DFT code, with a search for lower electronic states (30 atoms): 19 s on 16 vCPUs (AMD EPYC).", "HSE06-D3(BJ) single point of a molecule in our DFT code, with a search for lower electronic states (30 atoms): 12 s on one H200.", "ωB97M-V single point of a molecule in our DFT code, with a search for lower electronic states (30 atoms): 34 s on one H200."]}